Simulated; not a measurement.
{"formula": "C6H8KN5O2", "space_group": "C2/c", "property": "Bader charges", "method": {"name": "r²SCAN+rVV10, with Bader's analysis of the density", "program": "our DFT code", "known_error": "In our tests on over 100 crystals, our DFT code's and VASP's mean charges of an element differed by 0.01 e in the median, and by about 0.3 e at most, in perchlorates, where our DFT code's match a calculation with all the electrons."}, "notes": ["Sites are numbered by element in the order of the structure's list, and are given only where an element's atoms differ by 0.05 e or more.", "A Bader charge is not an oxidation state: in a salt it's usually smaller, and in an alloy it also counts how the atoms share the space.", "Our own script averages the atoms' charges, and gives any maximum of the density on a bond between two like atoms of a non-metal or metalloid to those atoms.", "The remaining notes are on the crystal's structure and ground state.", "The gap in r²SCAN+rVV10 is typically 20 to 30% too narrow, by our tests."], "structure": {"cell": {"a": 12.009, "b": 12.257, "c": 7.041, "beta": 116.21}, "sites": [["K", "4a", 0, 0, 0], ["C", "4e", 0, 0.413, 0.25], ["C", "4e", 0, 0.5316, 0.25], ["C", "8f", 0.101, 0.2415, 0.2762], ["C", "8f", 0.1059, 0.3544, 0.2785], ["O", "8f", 0.1576, 0.0925, 0.8668], ["N", "4e", 0, 0.1845, 0.25], ["N", "8f", 0.0605, 0.3041, 0.7835], ["N", "8f", 0.1015, 0.4062, 0.8061], ["H", "8f", 0.1361, 0.1705, 0.8458], ["H", "8f", 0.1819, 0.1943, 0.2952], ["H", "8f", 0.1898, 0.3958, 0.2974], ["H", "8f", 0.2411, 0.0889, 0.9857]], "relaxed_in": "r²SCAN+rVV10", "starting_structure": "a measured one from the Crystallography Open Database"}, "values": {"mean_charges_e": {"K": 0.88, "C": 0.35, "O": -1.29, "N": -0.63, "H": 0.35}, "charges_of_unlike_sites_e": {"C1": 0.01, "C2": 1.02, "C3": 0.54, "C4": -0.01, "N1": -1.33, "N2": -0.18, "N3": -0.74, "H1": 0.62, "H2": 0.06, "H3": 0.1, "H4": 0.62}, "mean_basin_volumes_Å3": {"K": 20.0, "C": 9.9, "O": 20.8, "N": 14.5, "H": 4.5}}, "ground_state": {"method": "r²SCAN+rVV10", "program": "our DFT code", "energy_above_hull_meV_per_atom": 199, "magnetic_order": "none"}, "notes_on_the_results": {"notes": ["The remaining notes are on the crystal's structure and ground state.", "Its volume ends 6% smaller than in the measured structure from which it began. The calculation leaves out thermal and zero-point expansion."]}, "run_times": {"this_property": ["Our DFT code, r²SCAN+rVV10 single point with Bader charges (44 atoms, 90 k-points): 21 s on 16 vCPUs (AMD EPYC)."]}}